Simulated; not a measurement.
{"formula": "KScI4", "space_group": "C2/c", "property": "orbital make-up of the electronic states", "method": {"name": "r²SCAN+rVV10, with Löwdin's projections of the states", "program": "our DFT code", "known_error": "In our tests on 61 crystals, our DFT code and VASP agreed within 0.05 eV on a centre and 1 point on a share nine times in ten, but another choice of orbitals often changes a share by 10 to 60% of itself, and typically moves a centre by 0.1 eV, or by 0.3 for an early metal's d and 0.7 for a metal's p."}, "notes": ["Our DFT code projects the states on free atoms' orbitals, made orthogonal by Löwdin's method, and our own script averages over energy, so counts and shares are approximate.", "A shell's centre is the mean energy of the middle 80% of its filled states, over all its element's atoms, and its marks are the means around their 10% and 90% points. Its count includes its share of the bonds, so a formally empty shell has one too.", "Energies are from the valence-band top, and states are counted down to −17 eV. A shell may have gaps between its marks, so its centre is a mean and needn't be a level. Weight in a distant band can pull a mark far out, and the centre too.", "The shares of the highest filled and the lowest empty state are means over any states that are degenerate with them. Those within 0.3 eV can differ, since a flatter band nearby can outweigh that state.", "The rest of the states lies in shells that aren't named, such as most elements' outer s, or in no orbital, as between the atoms. Most metals' empty p shells aren't projected on, so their neighbours' counts and shares take in part of that weight.", "The d shell of Sc is wide enough to take in part of the neighbours' states, so its weight in the filled states can be too high.", "These states are calculated without spin–orbit coupling, which would split I 5p.", "The remaining notes are on the crystal's structure and ground state.", "The gap of a halide in r²SCAN+rVV10 is typically 25 to 35% too narrow, by our tests.", "With spin–orbit coupling a gap in r²SCAN+rVV10 is usually too narrow, so it needn't be nearer the real one than the gap without."], "values": {"filled_shells": {"K 3p": {"electrons_per_atom": 6.0, "centre_eV": -12.94, "lower_mark_eV": -13.0, "upper_mark_eV": -12.9}, "Sc 3d": {"electrons_per_atom": 1.6, "centre_eV": null, "lower_mark_eV": null, "upper_mark_eV": -0.9}, "I 5p": {"electrons_per_atom": 5.4, "centre_eV": -1.38, "lower_mark_eV": -2.7, "upper_mark_eV": -0.3}}, "shares_within_0.3_eV_of_the_valence_band_top_percent": {"I 5p": 98, "Sc 3d": 1, "the rest": 1}, "shares_within_0.3_eV_of_the_conduction_band_bottom_percent": {"Sc 3d": 87, "I 5p": 9, "the rest": 4}, "shares_of_the_highest_filled_state_percent": {"I 5p": 98, "Sc 3d": 1, "the rest": 1}, "shares_of_the_lowest_empty_state_percent": {"Sc 3d": 86, "I 5p": 9, "the rest": 6}}, "structure": {"cell": {"a": 10.692, "b": 16.177, "c": 7.373, "beta": 111.84}, "sites": [["K", "4e", 0, 0.2502, 0.25], ["Sc", "4e", 0, 0.9301, 0.25], ["I", "8f", 0.1627, 0.061, 0.1672], ["I", "8f", 0.1812, 0.1902, 0.7189]], "relaxed_in": "r²SCAN+rVV10", "starting_structure": "a calculated one from the Alexandria database"}, "ground_state": {"method": "r²SCAN+rVV10", "program": "our DFT code", "energy_above_hull_meV_per_atom": 61, "magnetic_order": "none"}, "notes_on_the_results": {"notes": ["Part of Sc 3d lies far down, among the s bands, which pull its lower mark down to −6.6 eV, and can pull its centre too, which comes out at −1.81 eV, so neither is given as a value.", "The highest energy at which K 3p holds most of the states is −12.89 eV, and the next band begins 0.70 eV above that."]}, "run_times": {"this_property": ["Our DFT code, r²SCAN+rVV10 single point with density of states (12 atoms, 36 k-points, 392-point k-mesh for the density of states): 96 s on 16 vCPUs (Intel Xeon)."]}}